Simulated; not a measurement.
{"formula": "ScZrP", "space_group": "P-62m", "property": "Bader charges", "method": {"name": "r²SCAN, with Bader's analysis of the density", "program": "our DFT code", "known_error": "In our tests on over 100 crystals, our DFT code's and VASP's mean charges of an element differed by 0.01 e in the median, and by about 0.3 e at most, in perchlorates, where our DFT code's match a calculation with all the electrons."}, "notes": ["Sites are numbered by element in the order of the structure's list, and are given only where an element's atoms differ by 0.05 e or more.", "A Bader charge is not an oxidation state: in a salt it's usually smaller, and in an alloy it also counts how the atoms share the space.", "Our own script averages the atoms' charges, and gives any maximum of the density on a bond between two like atoms of a non-metal or metalloid to those atoms.", "Electrons between the atoms, as in an electride, count as an atom's unless the density has a maximum there."], "structure": {"cell": {"a": 7.161, "c": 3.695}, "sites": [["Sc", "3f", 0.2539, 0, 0], ["Zr", "3g", 0.591, 0, 0.5], ["P", "1b", 0, 0, 0.5], ["P", "2c", "1/3", "2/3", 0]], "relaxed_in": "r²SCAN", "starting_structure": "a calculated one from the Alexandria database"}, "values": {"mean_charges_e": {"Sc": 1.32, "Zr": 0.8, "P": -2.12}, "charges_of_unlike_sites_e": {"P1": -2.16, "P2": -2.1}, "mean_basin_volumes_Å3": {"Sc": 11.2, "Zr": 19.1, "P": 24.4}}, "ground_state": {"method": "r²SCAN", "program": "our DFT code", "energy_above_hull_meV_per_atom": 18, "magnetic_order": "none"}, "run_times": {"this_property": ["Our DFT code, r²SCAN single point with Bader charges (9 atoms, 637 k-points): 23 s on 4 vCPUs (AMD EPYC)."]}}